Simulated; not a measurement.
{"formula": "La3Ru2Sn7", "space_group": "Cmmm", "property": "electric field gradients and quadrupole couplings", "method": {"name": "r²SCAN", "program": "dft", "known_error": "In our tests on 74 crystals, 83 quadrupole couplings of various elements lay typically 10% from the measured ones, and within 25% four times in five, though small ones can be far off."}, "notes": ["The gradients are for atoms at rest. Vzz is the tensor's principal value of largest size. A coupling is the size of eQVzz/h, for the isotope's tabulated quadrupole moment Q (Stone, IAEA, INDC(NDS)-0833, 2021). A site's number counts its element's sites in the structure's order.", "Spin–orbit coupling is left out, which can move the gradients at and beside Sn. In our tests it moved some heavy elements' by next to nothing, and Bi's in Bi₂Se₃ by over half."], "caution": "Some of these results are doubtful; see the notes after them.", "structure": {"cell": {"a": 4.722, "b": 27.978, "c": 4.711}, "sites": [["La", "2a", 0, 0, 0], ["La", "4j", 0, 0.3169, 0.5], ["Ru", "4i", 0, 0.1267, 0], ["Sn", "2c", 0.5, 0, 0.5], ["Sn", "4i", 0, 0.2187, 0], ["Sn", "4i", 0, 0.4126, 0], ["Sn", "4j", 0, 0.0874, 0.5]], "relaxed_in": "r²SCAN", "starting_structure": "a calculated one from the Alexandria database"}, "values": {"sites": {"La1": {"Vzz_1e21_V_per_m2": -7.22, "asymmetry": 0.01, "Vzz_axis": "along b (towards a neighbouring Ru)", "isotope": "139La", "quadrupole_coupling_size_MHz": 36.0, "highest_NQR_line_MHz": 7.71}, "La2": {"Vzz_1e21_V_per_m2": 1.84, "asymmetry": 0.96, "Vzz_axis": "along b", "isotope": "139La", "quadrupole_coupling_size_MHz": 9.19, "highest_NQR_line_MHz": 1.77}, "Ru": {"Vzz_1e21_V_per_m2": -2.29, "asymmetry": 0.17, "isotope": "101Ru", "quadrupole_coupling_size_MHz": 25.5, "highest_NQR_line_MHz": 7.59}, "Sn1": {"Vzz_1e21_V_per_m2": 11.8, "asymmetry": 0.0}, "Sn2": {"Vzz_1e21_V_per_m2": 14.2, "asymmetry": 0.27}, "Sn3": {"Vzz_1e21_V_per_m2": 28.7, "asymmetry": 0.44}, "Sn4": {"Vzz_1e21_V_per_m2": 28.5, "asymmetry": 0.42}}}, "ground_state": {"method": "r²SCAN", "program": "dft", "energy_above_hull_meV_per_atom": 20, "magnetic_order": "none"}, "notes_on_the_results": {"notes": ["At Ru, Sn1, Sn2, Sn3 and Sn4, a coarser mesh of k-points may change the gradient by up to a quarter, or by 0.04 × 10²¹ V/m² where it is small.", "Where the asymmetry is near 1, Vzz's sign and axis say little.", "The remaining notes are on the crystal's structure and ground state.", "The crystal's relaxation began in space group P2/m with 12 atoms in the primitive cell, and ended within 0.03 Å of the higher symmetry of space group Cmmm."]}, "run_times": {"this_property": ["r²SCAN single point with electric field gradients, 2 runs (12 atoms): 17 s (324 k-points) and 31 s (672 k-points) on 16 vCPUs (AMD EPYC)."]}}